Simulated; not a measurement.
{"formula": "Ca2FeN2", "space_group": "C2/m", "property": "lattice thermal conductivity", "of": {"temperature_K": 600}, "method": {"name": "the phonons' Boltzmann equation with three-phonon, four-phonon and isotope scattering but none by spins, and wave-like tunnelling between branches, on forces from r²SCAN", "program": "The DFT code, phono3py 4.13 and FourPhonon 1.3, with our own scripts for the force constants", "known_error": "In our test of r²SCAN near 300 K on 44 crystals that are bonded in three dimensions, it lay typically 13% above single crystals' measured values and 50% above polycrystals', and one in ten was off by a factor of 2. None of those was a metal or a magnet, or held hydrogen."}, "notes": ["The crystal is taken as perfectly ordered, and any mixing of its elements on one kind of site, as in a solid solution, would usually lower the conductivity, and greatly if their masses differ widely.", "The conductivity is a mean over directions, for the perfect lattice as it is at 0 K, whether or not that survives to this temperature.", "The force constants were fitted to the forces in 70 randomly displaced supercells, with Born charges found by perturbation theory with PBEsol+U, on the crystal as relaxed in that, with a U of 3.5 eV on Fe.", "The forces are those of the antiferromagnetic state that was calculated, at 0 K. Heat that the spins carry is left out, and so is their scattering of phonons. That scattering would lower the lattice's part, above all where the spins are disordered. In our test at 300 K, MnF₂, MnO and MnTe, and NiO and Fe₂O₃ with a U, came out at 0.7 to 1.4 times their measured conductivities, but Cr₂O₃ at 3.4 times.", "The strongest bonds set the cubic forces' share, which says little of a loosely held atom.", "The carriers' medians are weighted by the heat that each mode carries, and that of the free path needn't be the product of the other two. These medians follow whichever modes still carry the heat, so more scattering can raise them.", "Branches are counted from the lowest at each wavevector.", "The phonons' mesh has 990 wavevectors, and a listed mode's share of the heat is that of all its equivalent wavevectors together. The modes nearest Γ also stand for the longer waves that the mesh misses, so their shares, and those of the lowest frequencies, depend on the mesh.", "Tunnelling between branches is in the conductivity, and is left out of the shares of the heat and of the medians.", "The grains' walls are taken to scatter every phonon. The values by axis within one grain have the bulk crystal's tunnelling.", "An element's sites are numbered in the order in which the structure lists them.", "The heat capacity and the diffusivity too are the vibrations' alone.", "Wavevectors q are in the reciprocal axes of the conventional cell.", "The remaining notes are on the crystal's structure and ground state.", "r²SCAN can choose the wrong magnetic order, or give one to a crystal that really has none."], "caution": "The crystal's structure or ground state is in some doubt; see the notes after the results.", "structure": {"cell": {"a": 10.835, "b": 4.957, "c": 6.778, "beta": 121}, "sites": [["Ca", "4i", 0.0393, 0, 0.2653], ["Ca", "4i", 0.3222, 0, 0.907], ["Fe", "4i", 0.3706, 0, 0.376], ["N", "4i", 0.1876, 0, 0.1117], ["N", "4i", 0.4797, 0, 0.698]], "relaxed_in": "r²SCAN", "starting_structure": "a calculated one from the Materials Project"}, "values": {"conductivity_W_per_m_K": 4.7, "conductivity_by_axis_W_per_m_K": {"a": 4.7, "b": 4.8, "c": 3.8}, "principal_conductivities_W_per_m_K": [3.6, 4.8, 5.8], "isotopically_pure_conductivity_W_per_m_K": 4.8, "conductivity_in_100_nm_grains_W_per_m_K": 3.6, "conductivity_by_axis_within_one_100_nm_grain_W_per_m_K": {"a": 3.5, "b": 3.7, "c": 2.7}, "frequency_below_which_heat_is_carried_in_100_nm_grains_cm-1": {"50%": 94, "90%": 209}, "percent_of_heat_by_the_lowest_three_branches_in_100_nm_grains": 75, "lattice_thermal_diffusivity_mm2_per_s": 1.9, "isochoric_heat_capacity_MJ_per_m3_K": 2.51, "heat_carriers": {"median_free_path_nm": 18, "median_speed_km_per_s": 3.5, "median_lifetime_ps": 4.6, "percent_of_heat_capacity_that_carries_half_the_heat": 1.2}, "frequency_below_which_heat_is_carried_cm-1": {"50%": 79, "90%": 185}, "percent_of_heat_by_frequency_cm-1": {"0 to 25": 13, "25 to 50": 16, "50 to 75": 19, "75 to 100": 17, "100 to 125": 12, "125 to 150": 8, "150 to 175": 5, "175 to 200": 3, "200 to 225": 2, "225 to 250": 2, "over 250": 4}, "percent_of_heat_by_branch": {"1": 27, "2": 30, "3": 24, "4": 3, "5": 2, "6": 2, "7 to 30": 12}, "modes_that_carry_the_most_heat": [{"branch": 2, "at": "q = (0, 1/11, 0)", "equivalent_wavevectors": 2, "frequency_cm-1": 22, "speed_km_per_s": 3.5, "lifetime_ps": 110, "percent_of_heat": 3.0}, {"branch": 2, "at": "q = (1/5, 0, −1/9)", "equivalent_wavevectors": 2, "frequency_cm-1": 24, "speed_km_per_s": 3.5, "lifetime_ps": 100, "percent_of_heat": 2.9}, {"branch": 3, "at": "q = (1/5, 1/11, 0)", "equivalent_wavevectors": 4, "frequency_cm-1": 59, "speed_km_per_s": 6.2, "lifetime_ps": 12, "percent_of_heat": 1.8}, {"branch": 1, "at": "q = (1/5, 0, 0)", "equivalent_wavevectors": 2, "frequency_cm-1": 23, "speed_km_per_s": 3.2, "lifetime_ps": 69, "percent_of_heat": 1.7}, {"branch": 1, "at": "q = (1/5, 0, −1/9)", "equivalent_wavevectors": 2, "frequency_cm-1": 23, "speed_km_per_s": 3.8, "lifetime_ps": 49, "percent_of_heat": 1.6}, {"branch": 3, "at": "q = (0, 0, 1/9)", "equivalent_wavevectors": 2, "frequency_cm-1": 44, "speed_km_per_s": 7.0, "lifetime_ps": 14, "percent_of_heat": 1.5}, {"branch": 1, "at": "q = (0, 1/11, 0)", "equivalent_wavevectors": 2, "frequency_cm-1": 18, "speed_km_per_s": 2.9, "lifetime_ps": 79, "percent_of_heat": 1.5}, {"branch": 1, "at": "q = (0, 0, 1/9)", "equivalent_wavevectors": 2, "frequency_cm-1": 20, "speed_km_per_s": 3.1, "lifetime_ps": 72, "percent_of_heat": 1.5}], "heat_capacity_weighted_anharmonic_linewidth_percent_of_frequency": 3.4, "cubic_forces_at_classical_thermal_displacements_percent_of_harmonic": 25, "four_phonon_percent_of_heat_carrying_phonons_scattering": 9, "tunnelling_percent_of_conductivity": 8}, "ground_state": {"method": "r²SCAN", "program": "dft", "energy_above_hull_meV_per_atom": 0, "magnetic_order": "antiferromagnetic"}, "notes_on_the_results": {"notes": ["The direction of the lowest principal value lies 14° from c.", "The conductivity would be 11% higher without four-phonon scattering, and 1% lower in the relaxation-time approximation.", "Our own correction for the longest sound waves, which phono3py's mesh samples poorly, gives 11% of the conductivity.", "Tunnelling isn't calculated again for the mean values without four-phonon scattering, with one isotope of each element and in grains, but is held at 0.36 W/(m K).", "By the fitted force constants, the lowest optical mode at Γ is 144 cm⁻¹, moving the atoms mostly along b, with 86% of its kinetic energy on Fe and 10% on Ca; and the lowest mode of the waves that double the cell, at q = (1, 0, 1/2), is 64 cm⁻¹, with 51% of its kinetic energy on Ca (37% on Ca2 and 14% on Ca1), 35% on Fe and 14% on N.", "A separate calculation of its harmonic spectrum, by frozen waves, found no imaginary mode at its own wavevectors.", "The remaining notes are on the crystal's structure and ground state.", "Without a U, the gap in r²SCAN of a compound with moments on an open d shell can be several times too narrow."]}, "run_times": {"this_property": ["Drawing of randomly displaced supercells: 3 s on 4 vCPUs (Intel Xeon).", "r²SCAN single point, 74 runs (spin-polarised): from 29 s (60 atoms, 2×2×2 k-mesh) to 1.9 min (100 atoms, 8 k-points) on 16 vCPUs, summing to 75 min.", "PBEsol+U single point, 4 runs (20 atoms, spin-polarised): from 9 s (25 k-points, light settings) to 13 s (36 k-points) on 4 vCPUs (AMD EPYC), summing to 43 s.", "PBEsol+U single point, 2 runs (20 atoms, spin-polarised): 14 s (128 k-points) and 19 s (192 k-points) on 16 vCPUs.", "PBEsol+U search for the lowest filling of the orbitals, 2 runs (20 atoms, 15 k-points, spin-polarised, light settings): 8 to 10 s each on 4 vCPUs (AMD EPYC).", "PBEsol+U relaxation (20 atoms, 72 k-points, spin-polarised, 5 steps): 10 s on 16 vCPUs (AMD EPYC).", "PBEsol+U single point with band energies, 2 runs (20 atoms, 128 k-points, spin-polarised): 12 s (bands at 14 k-points) and 29 s (bands at 112 k-points) on 16 vCPUs (AMD EPYC).", "PBEsol+U DFPT permittivity and Born charges with their ground state (20 atoms, 100 k-points, 960-point k-mesh for the field's response in a reduced basis, spin-polarised): 29 min on 32 vCPUs (Intel Xeon).", "phono3py and FourPhonon, phonon Boltzmann transport with three-phonon scattering and randomly sampled four-phonon processes, after a fit of force constants to given forces (10 atoms, 990 three-phonon q-points): 4.3 min on 16 vCPUs (Intel Xeon).", "Together these used 37 vCPU-hours."]}}